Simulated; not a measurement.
{"formula": "BaOsGa3", "space_group": "Pm-3m", "property": "electric field gradients and quadrupole couplings", "method": {"name": "r²SCAN", "program": "dft", "known_error": "In our tests on 74 crystals, 83 quadrupole couplings of various elements lay typically 10% from the measured ones, and within 25% four times in five, though small ones can be far off."}, "notes": ["The gradients are for atoms at rest. Vzz is the tensor's principal value of largest size. A coupling is the size of eQVzz/h, for the isotope's tabulated quadrupole moment Q (Stone, IAEA, INDC(NDS)-0833, 2021).", "Spin–orbit coupling is left out, which can move the gradients at and beside Os. In our tests it moved some heavy elements' by next to nothing, and Bi's in Bi₂Se₃ by over half."], "values": {"sites": {"Ba": {"Vzz_1e21_V_per_m2": 0.0}, "Os": {"Vzz_1e21_V_per_m2": 0.0}, "Ga": {"Vzz_1e21_V_per_m2": -22.7, "asymmetry": 0.0, "Vzz_axis": "along ⟨100⟩ (towards a neighbouring Os)", "isotope": "69Ga", "quadrupole_coupling_size_MHz": 94.0, "highest_NQR_line_MHz": 47.0}}}, "structure": {"cell": {"a": 4.849}, "sites": [["Ba", "1a", 0, 0, 0], ["Os", "1b", 0.5, 0.5, 0.5], ["Ga", "3c", 0, 0.5, 0.5]], "relaxed_in": "r²SCAN", "starting_structure": "a calculated one from the Alexandria database"}, "ground_state": {"method": "r²SCAN", "program": "dft", "energy_above_hull_meV_per_atom": 0, "magnetic_order": "none"}, "notes_on_the_results": {"notes": ["Among the atoms of Ga, Vzz lies along 3 different directions.", "By Löwdin's projections, Ga's p orbital along the axis of Vzz holds 0.88 electrons, and the two across it 0.53 each on average. These counts move charge from anions to cations, so they compare only between sites with like neighbours, and to about 0.03 electron. In our tests such counts followed large changes of a gradient, but not always those of about 10%."]}, "run_times": {"this_property": ["r²SCAN single point with electric field gradients, 2 runs (5 atoms): 16 s (13×13×13 k-mesh) and 23 s (3,456 k-points) on 4 vCPUs (Intel Xeon).", "r²SCAN single point (5 atoms, 686 k-points): 16 s on 4 vCPUs (Intel Xeon).", "Together these used 3.7 vCPU-minutes."]}}